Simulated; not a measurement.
{"formula": "Na8Ga2O7", "space_group": "P2_1/c", "property": "point defect", "of": {"defect": "Na on Ga's site", "site": ["Ga", "4e", 0.1927, 0.7158, 0.154]}, "method": {"name": "r²SCAN supercell at one k-point, searched from several starting structures in PBEsol, corrected for its size, and set against HSE06's band edges", "program": "VASP 6.6.1, with our DFT code for the band edges and the permittivity, and pydefect 0.10.1 for the correction"}, "notes": ["Each charge's spin was chosen at a k-point that splits degenerate levels, and in PBEsol unless another came close there, so a higher one may be the true one. This Na has no valence electron left to give once the defect's charge is −2, so at 0 the further holes are on the host's atoms. Only the nearest neighbours are listed, so longer bonds may be left out. HSE06 often makes so wide a gap too narrow, by a few tenths of an eV or, in the widest, by over 2 eV, so levels may lie further from one edge or both than is given, and one just inside the true gap may be missed. The edges' error also passes into the formation energies of charged states, and of those with a shallow or localised carrier.", "The remaining notes are on the crystal's structure and ground state.", "The gap in r²SCAN is typically 20 to 30% too narrow, by our tests."], "caution": "Some of these results are doubtful; see the notes after them.", "values": {"host_band_gap_eV": 3.98, "stable_charges": [0, -1, -2], "further_charges_may_be_stable": true, "transition_levels": [{"charges": "0/-1", "above_valence_band_eV": 1.4, "below_conduction_band_eV": 2.58}, {"charges": "-1/-2", "above_valence_band_eV": 2.35, "below_conduction_band_eV": 1.63}], "formation_energy_with_fermi_level_at_valence_band_top_eV": {"0": 2.01, "-1": 3.41, "-2": 5.76}, "formation_energy_with_fermi_level_in_mid_gap_eV": 1.42, "growth_for_these_energies": {"favours_the_defect": "most", "chemical_potentials_from_elements_at_0_K_eV": {"Na": -1.5, "Ga": -5.12}, "in_equilibrium_with": ["O₂ gas at 1000 K and 1 bar", "solid Na₅GaO₄ from the Materials Project"]}, "opposite_growth": {"chemical_potentials_from_elements_at_0_K_eV": {"Na": -0.31, "Ga": -0.19}, "in_equilibrium_with": ["solid Na₇Ga₁₃", "solid NaGaO₂ from the Materials Project"], "adds_to_formation_energy_eV": 3.75}, "unpaired_electrons": {"0": 0, "-1": 1, "-2": 0}, "capture_of_a_carrier": {"charge_before": -2, "captures": "hole", "zero_phonon_line_eV": 2.35, "relaxation_energy_eV": 0.72, "mean_phonon_energy_meV": 40, "huang_rhys_factor": 17.9, "classical_barrier_to_nonradiative_capture_eV": 0.92, "emission_peak_if_radiative_eV": 1.63, "emission_width_at_300_K_eV": 0.5}}, "structure": {"cell": {"a": 8.611, "b": 10.914, "c": 9.969, "beta": 107.69}, "sites": [["Na", "4e", -0.0002, 0.2321, 0.1277], ["Na", "4e", 0.0687, 0.0281, 0.6434], ["Na", "4e", 0.1596, 0.5039, 0.4828], ["Na", "4e", 0.2132, 0.2502, 0.9294], ["Na", "4e", 0.2435, 0.5539, 0.7904], ["Na", "4e", 0.3824, 0.026, 0.5781], ["Na", "4e", 0.3946, 0.7402, 0.4679], ["Na", "4e", 0.4139, 0.0381, 0.8566], ["Ga", "4e", 0.1927, 0.7158, 0.154], ["Ga", "4e", 0.4068, 0.2026, 0.226], ["O", "4e", 0.0446, 0.6526, 0.6073], ["O", "4e", 0.1729, 0.616, 0.9976], ["O", "4e", 0.1784, 0.6184, 0.3013], ["O", "4e", 0.2503, 0.1757, 0.6834], ["O", "4e", 0.3979, 0.1115, 0.379], ["O", "4e", 0.394, 0.1106, 0.0675], ["O", "4e", 0.3971, 0.7021, 0.7175]], "relaxed_in": "r²SCAN", "starting_structure": "a measured one from the Crystallography Open Database"}, "ground_state": {"method": "r²SCAN", "program": "our DFT code", "energy_above_hull_meV_per_atom": 0, "magnetic_order": "none"}, "notes_on_the_results": {"notes": ["Charges from +2 to −2 were calculated, in a supercell of 68 atoms whose images lie 8.6 Å apart. There, at one mean-value k-point, away from Γ, VASP relaxed 20 defect structures with PBEsol, and then, with r²SCAN, the best at each charge that the defect held. A relaxation stops, often at its first step in the second functional, once it is predicted to gain under 4 meV more in the first or 8 meV in the second, and that gain is counted. One that runs out of steps may have up to 50 meV left. The size correction (after Kumagai and Oba) uses a static permittivity of 7.4 to 9.9 by axis. Of two sites it is on the one that is lowest at a charge of −2, by 1.13 eV in PBEsol. Its other charges were started only there, and on another site its levels may differ.", "Aligned by the mean electrostatic potential, HSE06's valence-band top lies 0.76 eV below r²SCAN's, and its conduction-band bottom 0.22 eV above r²SCAN's, whose gap is 3.00 eV with the supercell's settings. Unless it is said below, a deep level stays put while those edges move, so its depth changes by that edge's shift.", "At a charge of −2, it has 4 O at 2.16 to 2.30 Å, where Ga had 4 O at 1.85 to 1.90 Å. At a charge of −1, with one unpaired electron and 80% of the atoms' spin on two O, it has 4 O at 2.15 to 2.24 Å, where Ga had 4 O at 1.85 to 1.90 Å. At a charge of 0, it has 4 O at 2.12 to 2.19 Å and 1 Na at 2.53 Å, where Ga had 4 O at 1.85 to 1.90 Å, and lies 0.5 Å off the site, and one O atom has moved 1.2 Å off its site, and two O have formed a bond of 1.52 Å. At a charge of +1, with one unpaired electron and 74% of the atoms' spin on three O, it has 4 O at 2.11 to 2.20 Å and 1 Na at 2.57 Å, where Ga had 4 O at 1.85 to 1.90 Å, and lies 0.5 Å off the site, and one O atom has moved 1.3 Å off its site, and two O have formed a bond of 1.43 Å. At a charge of +2, with two unpaired electrons and 64% of the atoms' spin on three O, it has 4 O at 2.13 to 2.25 Å, where Ga had 4 O at 1.85 to 1.90 Å, and lies 0.6 Å off the site, and one O atom has moved 1.3 Å off its site, and two O have formed a bond of 1.39 Å.", "At a charge of −2 the defect can capture a hole from the valence-band top, which frees 2.35 eV. The atoms then move, by 1.4 amu^½ Å in mass-weighted distance, and give 0.72 eV to phonons, so the emission peaks at 1.63 eV. Of that relaxation, 0.50 eV is the correction for the cell's size, mostly for the ions' polarisation beyond it. The motion and its forces are only those within the cell. By the forces that set off that motion, the phonons' mean energy is 40 meV, and so the Huang–Rhys factor is 18. That makes the band 0.40 eV wide at half its height in the cold, and 0.50 eV at 300 K. The two states' parabolas cross 0.92 eV up, which is the classical barrier to capture without light. Any error in HSE06's gap passes into these energies. Stiff modes rule the phonons' mean energy, so the Huang–Rhys factor is a lower bound. The hole is taken from its band's edge, though by this method it first traps itself in this crystal, by 0.78 eV, which would lower the zero-phonon line by as much. In our tests in GaN, this method's emission peaks were 0.15 to 0.9 eV too low.", "At a charge of +1, but for the move of the valence-band top to HSE06's, holes are bound hardly more deeply than in the perfect crystal, if at all, and may lie on the host. So that charge isn't counted. Whether a charge more positive than 0 is stable isn't known, since that turns on an energy that this method can't give.", "These numbers aren't settled, and are only for information. With the Fermi level at the valence-band top, the formation energy came out at 0.52 eV at a charge of +2 and 0.99 eV at +1. Counted from the valence-band top, the runs put the level (+2/+1) at 0.47 eV and the level (+1/0) at 1.02 eV.", "O₂ is taken as no richer than at 1000 K and 1 bar, and all else is at 0 K. With the Fermi level less than 1.10 eV below the conduction-band bottom its energy is below zero, so it would form until it had pushed the Fermi level back. The supercell's shape and volume were held, and the strain around this Na reaches its images, so the formation energies may be too high or too low."], "on_the_method": {"known_error": "This sort of defect wasn't checked systematically, but donors' levels deeper than 0.1 eV were 0.4 eV from measured ones on average, and anion vacancies' 0.6 eV; formation energies were 0.5 eV off for Schottky and Frenkel pairs, nearly all in halides, and a like calculation of neutral oxygen vacancies was 0.8 eV off."}}, "run_times": {"this_property": ["Our DFT code, r²SCAN single point (68 atoms, 12 k-points): 8 s on 16 vCPUs (AMD EPYC).", "Our DFT code, HSE06 single point with band energies (68 atoms, 12 k-points, bands at 1 k-point): 4.1 min on 32 vCPUs (AMD EPYC).", "Our DFT code, r²SCAN single point with band energies (68 atoms, 24 k-points, bands at 4 k-points): 17 s on 16 vCPUs (AMD EPYC).", "Our DFT code, r²SCAN DFPT Γ-point phonons, permittivity and Born charges with their ground state (68 atoms, 12 k-points, further k-points of its own for the field's response): 6.3 min on 16 vCPUs (AMD EPYC).", "pydefect, finite-size charge corrections, 21 runs: 1 to 4 s each on 4 vCPUs (AMD EPYC), summing to 43 s.", "Its runs, timed or not, include those on the perfect crystal, and any on an element, but not those behind its hull of competing phases."]}}